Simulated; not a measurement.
{"formula": "Nb2MnCo9", "space_group": "P4/mmm", "property": "plasma frequency and Fermi velocity", "method": {"name": "r²SCAN", "program": "The DFT code and BoltzTraP2 26.3.1", "known_error": "In our tests on 28 metals, its plasma frequencies missed the measured ones by 13% in the median and were mostly too high, most of all in the magnets Fe and FeSn, at 1.7 and 2.6 times the measured."}, "notes": ["BoltzTraP2 interpolated the bands from 889 irreducible k-points. The sums over the Fermi surface are at 300 K, without spin–orbit coupling. The plasma frequency is Drude's, unscreened. All electrons are taken to have one mean free path λ, which isn't calculated. Correlations that make electrons heavier are left out.", "These are the figures of the magnetic order that is given, and can change much with that order.", "The remaining notes are on the crystal's structure and ground state.", "r²SCAN puts the magnetic metals Cr, Fe and Co too low in energy beside many of their compounds, so one that has been made can seem unstable, most of all where that element is among its competing phases.", "r²SCAN can give a metal moments that are too large, or that the real one lacks, and can choose the wrong order."], "values": {"plasma_frequency_eV": 3.21, "rms_fermi_velocity_1e5_m_per_s": 2.55, "resistivity_times_mean_free_path_1e-16_ohm_m2": 15.2, "lowest_plasma_frequency_eV": 2.74, "highest_plasma_frequency_eV": 3.42, "resistivity_times_mean_free_path_along_best_axis_1e-16_ohm_m2": 13.0, "resistivity_times_mean_free_path_along_worst_axis_1e-16_ohm_m2": 23.3, "spin_polarisation_of_current_percent": -1}, "structure": {"cell": {"a": 3.598, "c": 11.027}, "sites": [["Nb", "2g", 0, 0, 0.3371], ["Mn", "1a", 0, 0, 0], ["Co", "1c", 0.5, 0.5, 0], ["Co", "2e", 0, 0.5, 0.5], ["Co", "2h", 0.5, 0.5, 0.3354], ["Co", "4i", 0, 0.5, 0.1626]], "relaxed_in": "r²SCAN", "starting_structure": "a calculated one from the Alexandria database"}, "ground_state": {"method": "r²SCAN", "program": "dft", "energy_above_hull_meV_per_atom": 123, "magnetic_order": "ferromagnetic"}, "notes_on_the_results": {"notes": ["The plasma frequency is 3.42 eV in the ab plane and 2.74 along c, with a root mean square of 3.21.", "The resistivity times λ is 13.0 × 10⁻¹⁶ Ω m² in the ab plane and 23.3 along c, with a harmonic mean of 15.2.", "The mean plasma frequency is 2.26 eV for the majority spin and 2.28 eV for the minority spin, which add in squares. In these sums the two spins have 0.11 and 0.61 states per eV and atom, with root-mean-square velocities of 4.57 and 1.97 × 10⁵ m/s. With one relaxation time, the current's spin polarisation is 1%, in favour of the minority spin."]}, "run_times": {"this_property": ["r²SCAN single point with band energies, 9 runs (12 atoms, 784 k-points, spin-polarised): from 20 s (bands at 60 k-points) to 86 s (bands at 320 k-points) on 16 vCPUs, summing to 6.1 min.", "BoltzTraP2, band interpolation and Boltzmann transport, 4 runs (12 atoms, 24 bands): from 6 s (60 irreducible k-points) to 14 s (889 irreducible k-points) on 4 vCPUs (AMD EPYC), summing to 36 s.", "Together these used 1.7 vCPU-hours."]}}